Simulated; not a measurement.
{"formula": "FeCr(PO4)2", "space_group": "P2_1/m", "property": "magnetic ground state among collinear orders", "method": {"name": "r²SCAN+U (U = 2.5 eV on Fe and 1 eV on Cr)", "program": "dft", "known_error": "On oxides and halides with a U in our tests, it told rightly whether a magnet has a net moment or is an antiferromagnet in 158 of 184, missed measured ordered moments by 0.3 μB on average, and gave an order to 10 of 11 that really have none. Its competing phases and elements may have used one too. Put on one zero, their energies agreed within 0.13 meV per atom in nine of ten, but about one magnetic run in fifty ended in another state."}, "notes": ["The moments are spins alone, and a site's is that within a sphere whose radius is about 0.4 of its atom's shortest bond.", "A label such as O2 counts that element's sites, in the structure's order.", "In our tests on oxides, the gap in r²SCAN with a U missed measured ones by 0.5 eV on average, and was about as often too wide as too narrow."], "caution": "Some of these results are doubtful; see the notes after them.", "values": {"magnetic_order": "antiferromagnetic", "kind_of_order_is_decided_in_this_method": true, "net_moment_μB_per_formula_unit": 0.0, "site_moments_μB": {"Fe": [3.96, -3.96], "Cr": [2.39, -2.39], "O2": [0.1, -0.1], "O4": [0.07, -0.07], "O5": [0.07, -0.07], "O6": [0.06, -0.06]}, "list_of_orders": [{"order": "the ground state's order (spins opposed in all of the Cr–Fe pairs at 3.72 Å, all at 5.19 Å and none at 5.32 Å)", "energy_meV_per_magnetic_atom": -34}, {"order": "spins opposed in all of the Cr–Fe pairs at 3.72 Å, none at 5.19 Å and none at 5.32 Å", "energy_meV_per_magnetic_atom": -32}, {"order": "Cr opposed to Fe (spins opposed in all of the Cr–Fe pairs at 3.72 Å, all at 5.19 Å and all at 5.32 Å)", "energy_meV_per_magnetic_atom": -31}, {"order": "spins opposed in all of the Cr–Fe pairs at 3.72 Å, none at 5.19 Å and all at 5.32 Å", "energy_meV_per_magnetic_atom": -30}, {"order": "parallel spins", "energy_meV_per_magnetic_atom": 0}]}, "structure": {"cell": {"a": 4.747, "b": 5.708, "c": 9.792, "beta": 91.22}, "sites": [["Fe", "2e", 0.0502, 0.25, 0.2302], ["Cr", "2e", 0.4532, 0.25, 0.727], ["P", "2e", 0.6109, 0.25, 0.4128], ["P", "2e", 0.8973, 0.25, 0.9066], ["O", "2e", 0.2098, 0.25, 0.8826], ["O", "2e", 0.2956, 0.25, 0.3874], ["O", "2e", 0.6808, 0.25, 0.564], ["O", "2e", 0.8398, 0.25, 0.0578], ["O", "4f", 0.2598, 0.5431, 0.1695], ["O", "4f", 0.2448, 0.5404, 0.6631]], "relaxed_in": "r²SCAN+U (U = 2.5 eV on Fe and 1 eV on Cr)", "starting_structure": "a calculated one from the Materials Project"}, "ground_state": {"method": "r²SCAN+U", "program": "dft", "energy_above_hull_meV_per_atom": 17}, "notes_on_the_results": {"notes": ["By their coarse meshes of k-points, the list's energies can be several meV off.", "Spins are opposed in all of the Cr–Fe pairs at 3.72 Å and in all at 3.75 Å.", "This is the lowest state found from 27 collinear starts. The list's distances and energies, per Fe or Cr atom, are from rougher runs with fewer k-points, on the structure relaxed from parallel spins. With the two compared states relaxed and with the full k-points, this state lies 35 meV per Fe or Cr atom below parallel spins. The list leaves out further states, from −22 up."]}}